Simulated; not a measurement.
{"fragment": "Br", "formula": "Br", "covered_by": "O*, 15 in the cell, or 12.1 a nm²", "face": "tetragonal MoSi₂(112)", "about": "Part of a network of reactions for the thermal atomic layer deposition of MoSi2 on itself. The slab was cut from the crystal at rev-vdW-DF2's lattice (a = 3.215, c = 7.867 Å), and is 8.3 Å thick, with its lowest 57% of atoms held and Si outermost. In rev-vdW-DF2 it had the lowest surface energy of 19 endings of 9 low-index faces that aren't polar, each in its smallest cell, at chemical potentials midway between those of the film's equilibria with its two neighbouring solids. In rev-vdW-DF2's tests of this slab with Cl, CO and an adatom, a finer k-mesh than the energies' moved an energy of adsorption by up to 0.02 eV (1.8%), a wider cell (where the site was the same) by 0.03 eV (2.3%), and more held layers by 0.09 eV (7.4%), where the percentages are of those energies' mean size. Its outer atoms shift off their symmetric places, in patterns that lie within 0.02 eV a cell of one another. The film is taken to be this form of the crystal, though it may grow in another, or be amorphous.", "method": "Plane-wave PAW DFT in our DFT code. rev-vdW-DF2 made the structures and vibrations, from starts that learned potentials proposed, and r²SCAN+rVV10, optB88-vdW and RPBE are single points on those structures. optB88-vdW is close kin to rev-vdW-DF2, so their agreement shows little. RPBE has no dispersion, so it binds large fragments too weakly, to the slab and to each other. A star marks what is adsorbed. Energies are electronic, with no zero-point energy unless they say so. PET-MAD ran with D3 dispersion. The slab is Mo24Si60, with its lowest 48 atoms held, in a cell of 1.24 nm² by 25 Å, with a dipole correction. Its k-mesh is 2×2 shifted for structures and 3×3 for energies, which are extrapolated from a Gaussian smearing of 0.2 eV. Each energy had a search for lower electronic states. rev-vdW-DF2's also tested for a magnet, and the other methods have spin only where it found one. In a bond or a structure the slab's atoms are marked (s) and the layer's (l), and z is from the slab's highest atom under the layer alone. Atoms count as bonded within 1.22 times the sum of their covalent radii plus 0.1 Å, and hollows of different stacking aren't told apart. Wavenumbers are with the slab held still, so by the reduced mass the stretch of a bond to one of its atoms is too low, by up to about half where that atom is much the lighter. The layer is held still too, so the stretch of a heavy atom's bond to one of its light atoms can be several times too low. The layer's copies are spectators, and whatever the equation names is added to them. Every structure has that same count, which stay whole on the slab but are arranged anew, and its energy is taken against the layer alone, as its own search arranged it, which needn't be the lowest way. What is added can squeeze the spectators into the rest of a small cell, which can cost more than on a wide face at this coverage. Only a metal atom that is added, bare or in a complex, may bond to spectators, and not if one of its ligands is their like. Any other bond to one counts as another species, and so as another step. Whether such a layer would form, or last at a process's temperature, isn't tested here.", "the_layer_alone_in_rev-vdW-DF2": {"copies_by_their_bonds": {"O to 2 Si": 9, "O to 1 Mo and 2 Si": 6}, "it_rebuilds_the_face": "It moves atoms of the slab by up to about 1.5 Å."}, "known_errors": ["Against 9 binding energies of H, O and small molecules on Ru, Rh and Ir, derived from measurements, the mean absolute error was 0.33 eV (29% of the mean size) in rev-vdW-DF2, 0.49 (43%) in r²SCAN+rVV10, 0.33 (29%) in optB88-vdW and 0.29 (25%) in RPBE. In rev-vdW-DF2, all of them were too strong. RPBE's error is mostly that of NH₃ and two alkanes, which it binds too weakly or not at all. In rev-vdW-DF2, 7 differences between them of over 0.2 eV (0.61 on average) were 25% off, and 100% had the right sign. So rev-vdW-DF2 missed our pass mark (0.2 eV and 25%, with differences under 50% off and 85% right in sign). Trends between faces are barely tested. No measured case had a halogen, a precursor or a large ligand, or was on Mo or a compound.", "That check is of clean faces. Among spectators only two values were checked, water's binding among O on Ru and CO's barrier to burning among O on Rh (with 0.44 of a layer, against the measured 0.5), and the mean absolute error was 0.18 eV (20% of the mean size) in rev-vdW-DF2, 0.33 (37%) in r²SCAN+rVV10, 0.18 (21%) in optB88-vdW and 0.27 (30%) in RPBE. These are too few for a pass.", "A lower arrangement may exist. A fragment that is no step's reactant has seldom had such a start.", "Of 161 random states and tops on covered faces, a search twice as long from another seed found one lower by over 0.1 eV for 29 (18%), by 1.12 eV at most, and only a higher one for 25. It found one for 1 of the 2 that had none.", "In 14 random cases with no spin in the narrower cells, VASP's r²SCAN+rVV10 gave the saddles' heights over their two ends within 0.008 eV of this program's on average (1.0% of their mean size), and 0.04 eV at worst."], "search": "The learned potential PET-MAD relaxed 56 starts, and then 32 changes to the lowest. Some were set aside, as one of the slab's atoms left its site (2 starts). Another learned potential relaxed the lowest again. DFT relaxed 3 of the proposed structures. The given state is from one that was taken from the path of a step.", "reaction": "Br(g) → Br*", "its_energy_eV": {"covered": {"rev-vdW-DF2": -3.25, "r²SCAN+rVV10": -3.48, "optB88-vdW": -3.33, "RPBE": -2.77, "range": "0.71 eV, 22% of their mean size (0.23 eV without RPBE)", "signs": "agree"}, "clean": {"rev-vdW-DF2": -3.25, "r²SCAN+rVV10": -3.37, "optB88-vdW": -3.26, "RPBE": -2.89}}, "rise_from_the_clean_face_eV": {"rev-vdW-DF2": 0.0, "r²SCAN+rVV10": -0.12, "optB88-vdW": -0.08, "RPBE": 0.12, "range": "0.24 eV, of values near zero (0.12 eV without RPBE)", "signs": "differ, but only by RPBE's"}, "in_rev-vdW-DF2": {"bonded": "Br to 1 Si", "bonded_on_the_clean_face": "Br to 1 Si", "bonds_to_the_slab_Å": {"Br1–Si(s)": [2.2]}, "bader_charge_e": -0.66, "work_function_eV": {"the_layer_alone": 5.82, "with_it": 5.62}, "to_the_nearest_spectators_Å": ["Br1–O(l) 3.13", "Br1–O(l) 3.15", "Br1–O(l) 3.17"], "structure_Å": "Br1 0.00 0.00 2.73; Si(s) 0.17 0.93 0.74; O(l) -1.26 0.56 -0.08; O(l) 0.55 2.51 0.91; O(l) 1.40 0.18 -0.12"}, "notes_on_the_results": {"doubts": ["Br*, with the layer, moves an atom of the slab by about 1.84 Å, so it doesn't simply lie on the face as that was cut."]}, "run_times": ["a search for a fragment's layers with the learned potential PET-MAD (105 atoms): 2,355 s on 16 vCPUs (AMD EPYC).", "anneals by molecular dynamics, and relaxations with a learned potential, and not DFT (99 atoms): 109 s on one shared H100.", "relaxations with a learned potential, and not DFT, 2 runs (99 to 100 atoms): 1 s each on one shared H100.", "rev-vdW-DF2 relaxation of a slab in our DFT code, 8 runs (99 to 100 atoms): 56 to 135 s each on 16 vCPUs (AMD EPYC, Intel Xeon).", "rev-vdW-DF2 single point on a slab in our DFT code, with a search for lower electronic states, 3 runs (99 to 100 atoms): 24 to 500 s each on 16 vCPUs (AMD EPYC, Intel Xeon).", "a search for a fragment's poses with the learned potential PET-MAD (85 atoms): 73 s on 16 vCPUs (AMD EPYC).", "a search for a fragment's poses among spectators with the learned potential PET-MAD (100 atoms): 346 s on 16 vCPUs (AMD EPYC).", "r²SCAN+rVV10 single point on a slab in our DFT code, with a search for lower electronic states, 2 runs (99 to 100 atoms): 122 to 184 s each on 16 vCPUs (AMD EPYC, Intel Xeon).", "optB88-vdW single point on a slab in our DFT code, with a search for lower electronic states, 2 runs (99 to 100 atoms): 39 to 56 s each on 16 vCPUs (AMD EPYC, Intel Xeon).", "RPBE single point on a slab in our DFT code, with a search for lower electronic states, 2 runs (99 to 100 atoms): 28 to 51 s each on 16 vCPUs (AMD EPYC, Intel Xeon).", "rev-vdW-DF2 force constants of an adsorbate by finite differences in our DFT code (100 atoms): 65 s on 16 vCPUs (AMD EPYC)."]}